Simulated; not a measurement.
{"formula": "HfPtZn", "space_group": "P-62m", "property": "orbital make-up of the electronic states", "method": {"name": "r²SCAN, with Löwdin's projections of the states", "program": "our DFT code", "known_error": "In our tests on 61 crystals, our DFT code and VASP agreed within 0.05 eV on a centre and 1 point on a share nine times in ten, but another choice of orbitals often changes a share by 10 to 60% of itself, and typically moves a centre by 0.1 eV, or by 0.3 for an early metal's d and 0.7 for a metal's p."}, "notes": ["Our DFT code projects the states on free atoms' orbitals, made orthogonal by Löwdin's method, and our own script averages over energy, so counts and shares are approximate.", "A shell's centre is the mean energy of the middle 80% of its filled states, over all its element's atoms, and its marks are the means around their 10% and 90% points. Its count includes its share of the bonds, so a formally empty shell has one too.", "In our tests against measurement (in arXiv:1505.05245 and arXiv:2007.11150), r²SCAN put the d states of Zn and Cd 1.6 to 3.2 eV too high.", "Energies are from the Fermi level, and states are counted down to −12 eV, or −17 for Hf 5d and Zn 3d. A shell may have gaps between its marks, so its centre is a mean and needn't be a level. Weight in a distant band can pull a mark far out, and the centre too.", "Densities of states are of both spins, and are converged to about 5%, except beside narrow peaks and in dips. Those at the Fermi level are averaged over about 0.1 eV, so beside a steep edge they take in its tail.", "The rest of the states lies in shells that aren't named, such as most elements' outer s, or in no orbital, as between the atoms. Most metals' empty p shells aren't projected on, so their neighbours' counts and shares take in part of that weight.", "These states are calculated without spin–orbit coupling, which would split Hf 5d and Pt 5d."], "structure": {"cell": {"a": 7.132, "c": 3.481}, "sites": [["Hf", "3f", 0.3964, 0, 0], ["Pt", "1a", 0, 0, 0], ["Pt", "2d", "1/3", "2/3", 0.5], ["Zn", "3g", 0.7327, 0, 0.5]], "relaxed_in": "r²SCAN", "starting_structure": "a calculated one from the Open Quantum Materials Database"}, "values": {"filled_shells": {"Hf 5d": {"electrons_per_atom": 3.2, "centre_eV": -2.82, "lower_mark_eV": -6.2, "upper_mark_eV": -0.3}, "Pt 5d": {"electrons_per_atom": 9.0, "centre_eV": -4.07, "lower_mark_eV": -5.8, "upper_mark_eV": -2.6}, "Zn 3d": {"electrons_per_atom": 9.9, "centre_eV": -7.35, "lower_mark_eV": -7.6, "upper_mark_eV": -6.6}}, "states_at_the_fermi_level_per_eV_per_atom": 0.5, "mean_states_per_eV_per_atom_in_ranges_from_the_fermi_level": {"−1.5 to 0 eV": 0.51, "−0.3 to 0 eV": 0.57, "0 to 0.3 eV": 0.53, "0 to 1.5 eV": 0.45}, "shares_at_the_fermi_level_percent": {"Hf 5d": 55, "Pt 5d": 11, "Zn 3d": 1, "the rest": 34}, "states_at_the_fermi_level_per_eV_per_atom_of_its_element": {"Hf 5d": 0.81, "Pt 5d": 0.16, "Zn 3d": 0.01}}, "ground_state": {"method": "r²SCAN", "program": "our DFT code", "energy_above_hull_meV_per_atom": 31, "magnetic_order": "none"}, "notes_on_the_results": {"notes": ["Within 1.5 eV of the Fermi level the density of states, per eV and atom and averaged over about 0.1 eV, is highest (0.69) at −0.35 eV. It stays above half of that from −1.68 to +0.47 eV, which reaches beyond those 1.5 eV. Within 1.5 eV of the Fermi level it is lowest (0.22) at +0.65 eV.", "The remaining notes are on the crystal's structure and ground state.", "The crystal lies 31 meV per atom above another structure of this formula, one built by analogy with a form of HfPdZn, in space group Cmcm."]}, "run_times": {"this_property": ["Our DFT code, r²SCAN single point with density of states (9 atoms, 360 k-points, 2,299-point k-mesh for the density of states): 45 s on 16 vCPUs (Intel Xeon)."]}}